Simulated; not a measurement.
{"what": "the O 1s and N 1s XPS lines at a defect", "defect": "La in place of Hf", "place": "2.9 Å from the electrode's outer plane at interface 1", "stack": "amorphous HfO₂ and amorphous SiO₂ between TiN(001) electrodes with 1.7 more O per nm²", "series": ["XPS lines: Impurities in place of the oxide's cation at interface 1, in a stack of amorphous HfO₂ and amorphous SiO₂ between TiN(001) electrodes with 1.7 more O per nm², by the element"], "model": "The clean cell has 311 atoms and an area of 116 Å², with sides of 10.8 and 10.8 Å. It repeats the electrode and the oxide with no vacuum, so it's a shorted capacitor with two interfaces, whose outer planes of metal are 23.0 Å apart. The amorphous HfO₂ lies at interface 1 and reaches 12.2 Å from it, and the amorphous SiO₂ at interface 2. The electrode is 5 atomic planes of rock-salt TiN(001). It has r²SCAN's lattice. The oxide has 2 O atoms beyond its formula for each interface. So thin a glass lies partly in layers along the electrodes. The clean stack has fields of its own, which a charged defect feels: its bands fall towards the boundary between the oxides from both sides, by about 1.2 eV through the SiO₂. The learned potential PET-MAD melted the oxide and cooled it over 19 ps to its bulk's density, with springs that kept the electrode whole, the silica fully bonded and the layers from mixing. r²SCAN took the lowest of 3 such stacks, tried 56 local disturbances on it (none of the last round lowered it by over 0.06 eV), and relaxed its atoms and period. It is one model, and a real interface has many structures. A barrier comes from a straight line through the oxide's inner potentials, extended towards the metal, though in a glass they can bend. ", "method": "XPS binding energies by ΔSCF in VASP 6.6.1, with plane waves to 420 eV and PAW potentials, in the meta-GGA r²SCAN, the meta-GGA LAK and the GGA PBEsol, each self-consistent. A binding energy is the total energy with one core electron taken from one atom, less the ground state's, with the atoms held. The valence electrons relax about the hole. The hole is spherical and has no spin, and the other core electrons are frozen, so there are no multiplets, spin–orbit splittings, satellites or widths. The structures were relaxed beforehand in our DFT code's r²SCAN. The runs have the one k-point (¼, ¼, 0), 0.2 eV of Gaussian smearing and no spin. The electron goes to the Fermi level, so the cell stays neutral. The hole's periodic images are removed by this study's own model of a Gaussian charge between grounded plates, with the oxide's calculated optical permittivity. The metal's electrons screen the hole, partly on its own atom, whose gain is counted in the bands within about 1 eV of the Fermi level. Holes are made only in the metal and within about 5.5 Å of it, since in so small a cell a further one and its images can pull the oxide's conduction band down to the Fermi level. The defect has the lowest form that a search found near its site, from starts that were built by rule or proposed by learned potentials. It's named as it was built, and its bonds show what it became. Only a few of the added and near atoms have a hole. Most near ones were picked for a bond to an added atom or for the largest change of their potential in our DFT code, so they aren't typical. The Fermi level sets its charge. Its own images are removed by that model too, with the static permittivity and a charge that is fitted to the far atoms' levels. The PAW files are Hf_sv_GW, La, N, O, Si_GW and Ti_sv. Where mixing didn't settle, a run went on by direct minimisation, and any error from FEXCP is that first try's.", "known_errors": "Against measurements, this study's HSE06 values (r²SCAN's at metals) were off on average by 0.32 eV (28.4%) in 55 shifts of atoms at interfaces or defects (with the right sign in 50 of the 51 of 0.3 eV or more), 0.33 eV (12.1%) in 16 shifts between layers (with the right sign in 16 of the 16 of 0.3 eV or more) and 0.42 eV (42% of a typical shift of 1 eV) in 38 lines counted from another element's or from a metal's Fermi level. Our marks are 25% with nine right signs in ten for each of the first two groups, and 0.5 eV for the third. By those, the first misses. Without GeO₂'s values, whose miss led us to change Ge's PAW file, the first group was 0.29 eV (26.6%) off, and the first misses. 49 more measured values have no calculated one. A measured peak's assignment to a bonding is itself often inferred, and some were measured on another shell, as Ga's and Ge's 3d. Of the shifts in the first two groups, O's 12 were 0.50 eV (32.1%) off. As a test of the frozen core, HSE06's shifts between gas molecules were set against all-electron ΔSCF in PySCF: O 1s was, on average over 15 shifts, 0.02 eV (1%) off; N 1s was, on average over 5 shifts, 0.07 eV (2%) off. The oxide's binding energies include this model's interface dipole, and are probably too high: against 18 measurements, such stacks' barriers for electrons in our DFT code's HSE06 were 0.8 eV off on average (25%) with oxidised interfaces and 1.3 eV (42%) with stoichiometric ones, mostly too low. In r²SCAN, in two stacks on Ru, a 4 × 4 mesh of k-points lowered the metal's line by 0.12 to 0.13 eV, which can be most of a metal atom's shift, and six of the oxide's by up to 0.06 eV (6% of a shift of 1 eV). In four stacks, twice the area moved eight of the oxide's lines by −0.07 to +0.12 eV. It raised most those whose hole draws part of an electron into the oxide, as happens where the barrier is low. ", "notes": ["With the defect, 5 bonds beyond the defect's own atoms have formed or broken, so the changes include a rearrangement of the stack.", "The clean stack has fields of its own, which a charged defect feels: its bands fall towards the boundary between the oxides from both sides, by about 1.2 eV through the SiO₂. ", "No hole was made on La, as in tests that pulled its empty 4f shell under the filled levels, and didn't converge."], "conventions": "A shift is positive where the binding energy is higher, and counts from a layer's mean line in the clean stack: O 1s from that of the amorphous HfO₂ and N 1s from that of the electrode. A mean line is that of the layer's regular inner atoms, with their mean initial state and the mean screening of up to three of them. In the oxide they are those 3 to 5.5 Å from the metal, which screens them more than it would a thick film, and so unevenly that this zero is uncertain by a few tenths of an eV. A shift's initial-state part is that of the core's Kohn–Sham level in the ground state, and its final-state part is the rest, which comes from how the hole is screened. Each binding energy is calculated as a difference from the same line in a gas, and put on an absolute scale by the measured O 1s at 539.9 eV in H₂O (as given in Huang, J. Chem. Theory Comput., 20, 7990, 2024) and N 1s at 405.56 eV in NH₃ (as given in Huang, J. Chem. Theory Comput., 20, 7990, 2024). A shift uses no measured value. Bader charges are our DFT code's, in r²SCAN, without the hole. Atoms keep their numbers in the clean stack. A depth counts from the plane that divides two layers, which an interface's own atoms can lie on either side of. Added atoms follow the last. A change is an atom's binding energy with the defect, less its own in the clean stack. Places in Å count from the defect's centre, with z across the layers.", "mean_lines_of_the_clean_stack": [{"line": "N 1s", "layer": "electrode", "inner_atoms": 13, "of_which_a_hole_counts_in_the_mean": 1, "shift_eV": "the zero", "N 1s binding energy from the Fermi level, eV": {"r²SCAN": 397.18, "LAK": 397.12, "PBEsol": 397.4}, "standard_deviation_of_their_initial_state_shifts_in_PBEsol_eV": 0.04}, {"line": "O 1s", "layer": "amorphous HfO₂", "inner_atoms": 14, "of_which_a_hole_counts_in_the_mean": 3, "shift_eV": "the zero", "O 1s binding energy from the Fermi level, eV": {"r²SCAN": 531.36, "LAK": 531.4, "PBEsol": 531.33}, "standard_deviation_of_their_initial_state_shifts_in_PBEsol_eV": 0.29, "part of the line that is screening by the other layers, in the continuum model, eV": -0.28}, {"line": "O 1s", "layer": "amorphous SiO₂", "inner_atoms": 12, "of_which_a_hole_counts_in_the_mean": 3, "shift_eV": {"r²SCAN": 1.3, "LAK": 1.36, "PBEsol": 1.25}, "O 1s binding energy from the Fermi level, eV": {"r²SCAN": 532.67, "LAK": 532.76, "PBEsol": 532.59}, "standard_deviation_of_their_initial_state_shifts_in_PBEsol_eV": 0.3, "part of the line that is screening by the other layers, in the continuum model, eV": -0.7}], "the_same_atoms_in_the_clean_stack": [{"atom": "O213", "place": "2.1 Å into the amorphous HfO₂ from the electrode's outer plane at interface 1", "bonds_angstrom": {"Hf140": 2.135, "Ti116": 2.186, "Hf201": 2.198, "Hf156": 2.271}, "bader_charge": -1.4, "O 1s shift, eV": {"r²SCAN": -0.3, "LAK": -0.32, "PBEsol": -0.26}, "parts_of_PBEsol's_shift_eV": {"initial_state": 0.1, "final_state": -0.36}, "O 1s binding energy from the Fermi level, eV": {"r²SCAN": 531.07, "LAK": 531.08, "PBEsol": 531.07}, "its_gain_of_electrons_with_the_hole_in_r²SCAN": 0.0}, {"atom": "N112", "place": "in the electrode's outer plane at interface 1", "bonds_angstrom": {"Ti116": 2.067, "Ti124": 2.154, "Ti117": 2.168, "Ti123": 2.168, "Ti94": 2.181, "Hf140": 2.541}, "bader_charge": -1.78, "N 1s shift, eV": {"r²SCAN": -0.33, "LAK": -0.34, "PBEsol": -0.31}, "parts_of_PBEsol's_shift_eV": {"initial_state": -0.26, "final_state": -0.05}, "N 1s binding energy from the Fermi level, eV": {"r²SCAN": 396.85, "LAK": 396.78, "PBEsol": 397.09}}, {"atom": "O165", "place": "2.0 Å into the amorphous HfO₂ from the electrode's outer plane at interface 1", "bonds_angstrom": {"Ti124": 2.05, "Hf195": 2.129, "Hf140": 2.184, "Hf205": 2.25}, "bader_charge": -1.37, "O 1s shift, eV": {"r²SCAN": -0.21, "LAK": -0.23, "PBEsol": -0.17}, "parts_of_PBEsol's_shift_eV": {"initial_state": 0.03, "final_state": -0.2}, "O 1s binding energy from the Fermi level, eV": {"r²SCAN": 531.15, "LAK": 531.17, "PBEsol": 531.16}, "its_gain_of_electrons_with_the_hole_in_r²SCAN": -0.01}], "with_the_defect": [{"place": "2.9 Å into the amorphous HfO₂ from the electrode's outer plane at interface 1", "new_bonds_angstrom": {"N112–La312": 2.85, "Hf137–O178": 2.55, "O154–Hf227": 2.22, "O165–La312": 2.48, "O166–La312": 2.19, "O213–La312": 2.34, "O217–La312": 2.44, "O219–La312": 2.32, "O233–La312": 2.52}, "broken_bonds_angstrom": {"O141–Hf227": 3.35, "Hf149–O198": 2.88, "O203–Hf227": 3.49}, "atoms_with_a_hole": [{"atom": "O213", "which": "bonded to the added La", "place": "2.1 Å into the amorphous HfO₂ from the electrode's outer plane at interface 1", "bonds_angstrom": {"Hf201": 2.094, "Ti116": 2.186, "Hf156": 2.315, "La312": 2.341}, "bader_charge": -1.38, "O 1s shift, eV": {"r²SCAN": -0.75, "LAK": -0.77, "PBEsol": -0.68}, "parts_of_PBEsol's_shift_eV": {"initial_state": -0.3, "final_state": -0.38}, "O 1s binding energy from the Fermi level, eV": {"r²SCAN": 530.62, "LAK": 530.63, "PBEsol": 530.66}, "its_gain_of_electrons_with_the_hole_in_r²SCAN": -0.01, "change_eV": {"r²SCAN": -0.45, "LAK": -0.45, "PBEsol": -0.42}, "parts_of_PBEsol's_change_eV": {"initial_state": -0.4, "final_state": -0.02}}, {"atom": "N112", "which": "bonded to the added La", "place": "in the electrode's outer plane at interface 1", "bonds_angstrom": {"Ti116": 2.068, "Ti124": 2.136, "Ti94": 2.156, "Ti123": 2.159, "Ti117": 2.185, "La312": 2.849}, "bader_charge": -1.76, "N 1s shift, eV": {"r²SCAN": -0.39, "LAK": -0.41, "PBEsol": -0.38}, "parts_of_PBEsol's_shift_eV": {"initial_state": -0.28, "final_state": -0.1}, "N 1s binding energy from the Fermi level, eV": {"r²SCAN": 396.78, "LAK": 396.7, "PBEsol": 397.02}, "change_eV": {"r²SCAN": -0.06, "LAK": -0.08, "PBEsol": -0.06}, "parts_of_PBEsol's_change_eV": {"initial_state": -0.01, "final_state": -0.05}}, {"atom": "O165", "which": "bonded to the added La", "place": "2.1 Å into the amorphous HfO₂ from the electrode's outer plane at interface 1", "bonds_angstrom": {"Ti124": 2.056, "Hf195": 2.136, "Hf205": 2.206, "La312": 2.479}, "bader_charge": -1.36, "O 1s shift, eV": {"r²SCAN": -0.65, "LAK": -0.67, "PBEsol": -0.58}, "parts_of_PBEsol's_shift_eV": {"initial_state": -0.28, "final_state": -0.3}, "O 1s binding energy from the Fermi level, eV": {"r²SCAN": 530.71, "LAK": 530.73, "PBEsol": 530.75}, "its_gain_of_electrons_with_the_hole_in_r²SCAN": -0.01, "change_eV": {"r²SCAN": -0.44, "LAK": -0.44, "PBEsol": -0.41}, "parts_of_PBEsol's_change_eV": {"initial_state": -0.31, "final_state": -0.1}}], "near_atoms_angstrom": {"La312": [0.0, 0.0, 0.0], "O166": [-1.52, -0.06, 1.58], "O219": [0.59, -2.06, -0.87], "O213": [1.95, 1.03, -0.78], "O217": [-0.58, 2.24, -0.75], "O165": [-2.32, -0.21, -0.84], "O233": [1.83, -0.84, 1.51], "N112": [-0.09, 0.15, -2.84], "Hf199": [2.4, -2.06, -0.1], "Hf156": [1.16, 3.07, -0.03], "O141": [1.35, 2.38, 1.97], "Hf195": [-2.93, -1.57, 0.69], "O180": [-1.34, -2.9, 1.32], "Hf205": [-2.84, 1.91, -0.5], "Ti123": [0.34, -1.97, -2.88], "Ti116": [1.92, 0.61, -2.92], "Ti124": [-2.18, -0.3, -2.89]}, "PBEsol's initial-state changes of the near atoms' lines, with no hole, eV": {"O166 1s": -0.43, "O219 1s": -0.2, "O213 1s": -0.4, "O217 1s": -0.32, "O165 1s": -0.31, "O233 1s": -0.01, "N112 1s": -0.01, "Hf199 4f": -0.22, "Hf156 4f": -0.29, "O141 1s": -0.42, "Hf195 4f": -0.16, "O180 1s": 0.03, "Hf205 4f": -0.21, "Ti123 2p": 0.11, "Ti116 2p": 0.09, "Ti124 2p": 0.13}}], "agreement_of_the_functionals_on_the_changes": {"margin": 0.1, "all methods": {"on_each_atom's_sign": {"agree": 2, "disagree": 0, "too_close_to_tell": 1}, "on_each_pair's_order": {"agree": 2, "disagree": 0, "too_close_to_tell": 1}}, "LAK against r²SCAN": {"on_each_atom's_sign": {"agree": 2, "disagree": 0, "too_close_to_tell": 1}, "on_each_pair's_order": {"agree": 2, "disagree": 0, "too_close_to_tell": 1}, "mean_difference": -0.00667, "mean_absolute_difference_as_percent_of_the_mean_size": 2.1, "mean_absolute_difference_in_changes_between_atoms_as_percent_of_their_mean_size": 5.1}, "PBEsol against r²SCAN": {"on_each_atom's_sign": {"agree": 2, "disagree": 0, "too_close_to_tell": 1}, "on_each_pair's_order": {"agree": 2, "disagree": 0, "too_close_to_tell": 1}, "mean_difference": 0.02, "mean_absolute_difference_as_percent_of_the_mean_size": 6.3, "mean_absolute_difference_in_changes_between_atoms_as_percent_of_their_mean_size": 7.7}}, "median minutes for one hole on 32 CPUs, with each functional starting from the last one's orbitals": {"PBEsol": 23.1, "r²SCAN": 12.9, "LAK": 12.8}, "run_times": ["single points of the ground state in VASP, in PBEsol, then r²SCAN, then LAK, 2 runs (311 atoms): 2,135 to 2,282 s each on 32 vCPUs (AMD EPYC).", "single points with a core hole in VASP, in PBEsol, then r²SCAN, then LAK, 13 runs (311 atoms): 1,679 to 6,533 s each on 32 vCPUs (AMD EPYC, Intel Xeon)."]}